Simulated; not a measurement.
{"formula": "KErO2", "space_group": "R-3m", "property": "electric field gradients and quadrupole couplings", "method": {"name": "r²SCAN", "program": "our DFT code", "known_error": "In our tests on 74 crystals, 83 quadrupole couplings of various elements lay typically 10% from the measured ones, and within 25% four times in five, though small ones can be far off."}, "notes": ["The gradients are for atoms at rest. Vzz is the tensor's principal value of largest size. A coupling is the size of eQVzz/h, for the isotope's tabulated quadrupole moment Q (Stone, IAEA, INDC(NDS)-0833, 2021).", "Any hyperfine field from the 4f moments of Er is left out.", "The remaining notes are on the crystal's structure and ground state.", "Er is calculated as trivalent, with its 4f electrons held in the core, so their moment and levels are left out. Its PAW file is pslibrary's, regenerated with an added f projector that was set by agreement with VASP.", "The gap in r²SCAN is usually too narrow, but the 4f levels that are left out, above all Pr's and Tb's, can really lie inside a wide gap, and make the real one narrower still."], "caution": "The crystal's structure or ground state is in some doubt; see the notes after the results.", "structure": {"cell": {"a": 3.409, "c": 18.545}, "sites": [["K", "3a", 0, 0, 0], ["Er", "3b", 0, 0, 0.5], ["O", "6c", 0, 0, 0.2282]], "relaxed_in": "r²SCAN", "starting_structure": "a calculated one from the Materials Project"}, "values": {"sites": {"K": {"Vzz_1e21_V_per_m2": -4.45, "asymmetry": 0.0, "Vzz_axis": "along c", "isotope": "39K", "quadrupole_coupling_size_MHz": 6.49, "highest_NQR_line_MHz": 3.25}, "Er": {"Vzz_1e21_V_per_m2": null}, "O": {"Vzz_1e21_V_per_m2": 0.22, "asymmetry": 0.0, "isotope": "17O", "quadrupole_coupling_size_MHz": 0.137, "highest_NQR_line_MHz": 0.041}}}, "ground_state": {"method": "r²SCAN", "program": "our DFT code", "energy_above_hull_meV_per_atom": 0, "magnetic_order_without_4f_moments": "none"}, "notes_on_the_results": {"notes": ["In 10²¹ V/m², Vzz comes out as +17.7 (asymmetry 0.00) at Er. That isn't given as a value, since the 4f electrons are frozen as a round shell, which leaves out their own gradient.", "The remaining notes are on the crystal's structure and ground state.", "Learned potentials relaxed some other structures of this formula and put them higher, and DFT didn't calculate them, so one may still be lower."]}, "run_times": {"this_property": ["Our DFT code, r²SCAN single point with electric field gradients (4 atoms, 722 k-points): 4 s on 4 vCPUs (AMD EPYC)."]}}